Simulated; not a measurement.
{"formula": "C2H4Li2N2O6S", "space_group": "P2_1/c", "property": "band gap under pressure", "method": {"name": "r²SCAN+rVV10, from cells of slightly less and more volume with the shape and atoms relaxed, at 0 K", "program": "dft", "known_error": "In our tests of r²SCAN on nine mostly stiff crystals without moments, the gap's dE/d ln V was on average 1.0 eV from the measured one and its dE/dP 7 meV per GPa, though a soft crystal's error per GPa can be many times that."}, "notes": ["The remaining notes are on the crystal's structure and ground state.", "The gap in r²SCAN+rVV10 is typically 20 to 30% too narrow, by our tests."], "caution": "Some of these results are doubtful; see the notes after them.", "values": {"gap_slope_with_pressure_meV_per_GPa": -3.3, "gap_slope_with_log_volume_eV": 0.13, "least_direct_gap_slope_with_log_volume_eV": 0.06, "hydrostatic_bulk_modulus_GPa": 38.8}, "structure": {"cell": {"a": 7.205, "b": 11.042, "c": 9.683, "beta": 124.25}, "sites": [["Li", "4e", 0.2116, 0.0497, 0.1834], ["Li", "4e", 0.2103, 0.0128, 0.5017], ["C", "4e", 0.3009, 0.6281, 0.4996], ["C", "4e", 0.4773, 0.0885, 0.8381], ["O", "4e", 0.0613, 0.6223, 0.062], ["O", "4e", 0.1186, 0.5938, 0.4689], ["O", "4e", 0.1401, 0.5709, 0.8002], ["O", "4e", 0.2955, 0.1934, 0.0796], ["O", "4e", 0.3419, 0.1515, 0.4244], ["O", "4e", 0.4782, 0.0237, 0.734], ["N", "4e", 0.2987, 0.1321, 0.8293], ["N", "4e", 0.3401, 0.6999, 0.4064], ["H", "4e", 0.0162, 0.1941, 0.5032], ["H", "4e", -0.0203, 0.5879, 0.7485], ["H", "4e", 0.159, 0.6509, 0.1775], ["H", "4e", 0.2104, 0.6511, 0.8307], ["S", "4e", 0.3887, 0.2243, 0.9851]], "relaxed_in": "r²SCAN+rVV10", "starting_structure": "a measured one from the Crystallography Open Database"}, "ground_state": {"method": "r²SCAN+rVV10", "program": "dft", "energy_above_hull_meV_per_atom": 139, "band_gap_eV": 3.82, "magnetic_order": "none"}, "notes_on_the_results": {"notes": ["With 2% less and more volume (steps of 0.02 in ln V), and the shape and atoms relaxed, the pressure changes by +0.83 and −0.72 GPa, which is a bulk modulus of 38.8 GPa. Each 1% of volume changes a by 0.14%, b by 0.41% and c by 0.44%, and the angles too.", "The r²SCAN+rVV10 gap changes by −3 meV when squeezed and by +2 meV when stretched, so dE/d ln V is 0.13 eV and dE/dP is −3.3 meV per GPa.", "The least direct gap changes by −2 meV when squeezed and by 0 meV when stretched, so its dE/d ln V is 0.06 eV and its dE/dP is −1.4 meV per GPa. The two sides differ, so that slope is rough.", "A slope of under 1 eV in the volume is within the method's error, so even its sign is unsure."]}, "run_times": {"this_property": ["r²SCAN+rVV10 relaxation in a fixed cell, 7 runs (68 atoms, 60 k-points): from 47 s (5 steps) to 3.6 min (8 steps) on 16 vCPUs, summing to 12 min.", "r²SCAN+rVV10 single point with band energies, 3 runs (68 atoms, 20 k-points, bands at 41 k-points): 16 to 43 s each on 16 vCPUs, summing to 79 s.", "Together these used 3.4 vCPU-hours."]}}